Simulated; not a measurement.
{"formula": "CaMgSiO4", "space_group": "Pnma", "property": "large polarons", "method": {"name": "r²SCAN, by Fröhlich's model and Feynman's solution of it, from the band masses, the Born charges and the vibrations at Γ", "program": "dft", "known_error": "In our tests on six simple semiconductors and halides, the electrons' coupling lay within 20% of the value that follows from measurements in five (listed by Devreese, arXiv:cond-mat/0004497) and was half of it in CuCl (whose measured phonon we took from memory), and holes, edges of d or f bands and compounds of Pb, Bi or Po weren't tested."}, "notes": ["Masses are in electron masses, at the polar phonons' energy from each band edge, and α is the Fröhlich coupling. The model leaves out short-range forces, which can trap a carrier whatever its α.", "The remaining notes are on the crystal's structure and ground state.", "The gap in r²SCAN is typically 20 to 30% too narrow, by our tests."], "caution": "Some of these results are doubtful; see the notes after them.", "structure": {"cell": {"a": 11.091, "b": 6.366, "c": 4.815}, "sites": [["Ca", "4c", 0.2236, 0.25, 0.4777], ["Mg", "4a", 0, 0, 0], ["Si", "4c", 0.4194, 0.25, 0.911], ["O", "4c", 0.0518, 0.25, 0.7476], ["O", "4c", 0.4232, 0.25, 0.2469], ["O", "8d", 0.1469, 0.5448, 0.2723]], "relaxed_in": "r²SCAN", "starting_structure": "a measured one from the Crystallography Open Database"}, "values": {"electron_frohlich_coupling": 2.17, "electron_polaron_binding_meV": 162, "electron_polaron_mass_m_e": 0.72, "hole_frohlich_coupling": 7.3, "hole_polaron_binding_meV": null, "hole_polaron_mass_m_e": null, "mean_longitudinal_polar_phonon_meV": 73}, "ground_state": {"method": "r²SCAN", "program": "dft", "energy_above_hull_meV_per_atom": 0, "magnetic_order": "none"}, "notes_on_the_results": {"notes": ["ε∞ is 2.75 and ε₀ is 7.26, and 1/ε∞ − 1/ε₀, as a mean over directions, is 0.225. The longitudinal polar modes that screen most lie between 40 and 126 meV. One mean stands for them only roughly.", "Electrons, at Γ: the conductivity mass is 0.47, and α uses ⟨√m⟩² = 0.47. Summed over the polar modes, α is 2.17, and with a mean phonon of 73 meV the length √(ħ/2mω) is 10.6 Å. The polaron is bound by 162 meV, and its mass is 0.72.", "Holes, at Γ: the conductivity mass is 4.0, and α uses ⟨√m⟩² = 5.4. Summed over the polar modes, α is 7.30, and with a mean phonon of 73 meV the length √(ħ/2mω) is 3.1 Å. The polaron is bound by 628 meV, and its mass is 440. With the band's anisotropy, the coupling is taken to add to the polaron's mass as α = 9.94 would in a round band. By direction and band, the masses run from about 2.5 to 53 or more, so one mass stands for them only roughly. The polaron's binding and mass count as no value, since so strongly coupled a carrier may well trap itself and hop, which a large polaron's model doesn't describe.", "The remaining notes are on the crystal's structure and ground state.", "Learned potentials relaxed some other structures of this formula and put them higher, and DFT didn't calculate them, so one may still be lower."]}, "run_times": {"this_property": ["r²SCAN DFPT Γ-point phonons, permittivity and Born charges with their ground state (28 atoms, 24 k-points, further k-points of its own for the field's response): 58 s on 16 vCPUs (AMD EPYC).", "r²SCAN single point with band energies (28 atoms, 24 k-points, bands at 56 k-points): 13 s on 16 vCPUs (AMD EPYC).", "Together these used 19 vCPU-minutes."]}}